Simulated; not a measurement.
{"formula": "La3Se5", "space_group": "P6_3/mcm", "property": "relaxed structure and formation energy", "method": {"name": "r²SCAN+rVV10", "program": "dft", "known_error": "On compounds with a large volume per atom in our tests, it missed measured formation enthalpies by 0.06 eV per atom and volumes by 1.7% on average. Its competing phases and elements may have used any of our builds. Put on one zero, their energies agreed within 0.13 meV per atom in nine of ten, but about one magnetic run in fifty ended in another state."}, "notes": ["A learned potential took the relaxation's first steps, and DFT finished it. No distortion of lower symmetry was looked for, except any that an order of spins or orbitals brings, so the crystal may be unstable against one.", "The hull is built from a list of measured and predicted phases of these elements, in the same method. Most of those were relaxed by a learned potential and then loosely by DFT, which in a few left the potential's cell as it was.", "The states at the Fermi level are averaged over about 0.1 eV.", "A label such as Se1 counts that element's sites, in the structure's order.", "The formation energy is relative to double hcp La and trigonal Se.", "Our list of phases has no other structure of this formula, so none was compared."], "structure": {"cell": {"a": 9.07, "c": 5.99}, "sites": [["La", "6g", 0.3648, 0, 0.25], ["Se", "4d", "1/3", "2/3", 0], ["Se", "6g", 0.722, 0, 0.25]], "relaxed_in": "r²SCAN+rVV10", "before_relaxation": {"source": "a calculated one from the Alexandria database", "space_group": "P6_3/mcm", "cell": {"a": 9.122, "c": 6.015}, "sites": [["La", "6g", 0.3644, 0, 0.25], ["Se", "4d", "1/3", "2/3", 0], ["Se", "6g", 0.7196, 0, 0.25]]}}, "values": {"formation_energy_eV_per_atom": -2.198, "energy_above_hull_meV_per_atom": 44, "cohesive_energy_eV_per_atom": 5.47, "band_gap_eV": 0.0, "states_at_fermi_level_per_eV_per_atom": 0.06, "unenhanced_sommerfeld_coefficient_mJ_per_K2_per_mol_of_atoms": 0.14, "density_g_per_cm3": 6.32, "volume_Å3_per_atom": 26.67, "magnetic_order": "none", "dimensions_of_bonding": 3, "is_polar": false, "nearest_neighbours_Å": {"La–Se": 2.99, "Se–Se": 2.99}, "neighbours": {"La": "9 Se at 2.99 to 3.26 Å and 2 La at 3.87 Å", "Se1": "2 Se at 2.99 Å and 6 La at 3.26 Å", "Se2": "5 La (2 at 2.99, 2 at 3.10 and 1 at 3.24 Å)"}, "lowest_mixture_of_other_formulas": [{"formula": "La2Se3", "space_group": "Pnma", "share_of_atoms": 0.547, "formation_energy_eV_per_atom": -2.356, "structure_is_by_analogy": true}, {"formula": "La10Se19", "space_group": "P4_2/n", "share_of_atoms": 0.453, "formation_energy_eV_per_atom": -2.102, "structure_is_from": "the Materials Project"}], "energy_above_that_mixture_meV_per_atom": 44}, "notes_on_the_results": {"notes": ["Through its 9 Se, La shares faces with 10 La, and corners with 8 La.", "The relaxed crystal is itself among the listed phases, one from Alexandria.", "No lower state came from starting with parallel spins."]}, "run_times": {"relaxation_and_ground_state": ["The learned potential PET-MAD, first guess at the structure, which DFT may not use (16 atoms): 12 s on 4 vCPUs (AMD EPYC).", "r²SCAN+rVV10 single point, 5 runs (16 atoms): from 11 s (96 k-points, light settings) to 47 s (96 k-points, spin-polarised, light settings) on 4 vCPUs, summing to 2.1 min.", "r²SCAN+rVV10 relaxation, 2 runs (16 atoms): 22 s (96 k-points, 5 steps) and 75 s (324 k-points, 4 steps) on 4 vCPUs.", "r²SCAN+rVV10 single point with band energies (16 atoms, 175 k-points, bands at 78 k-points): 78 s on 4 vCPUs (Intel Xeon Platinum 8488C).", "Together these used 21 vCPU-minutes."]}}